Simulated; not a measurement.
{"formula": "Ag4Zn", "space_group": "R-3m", "property": "plasma frequency and Fermi velocity", "method": {"name": "r²SCAN", "program": "The DFT code and BoltzTraP2 26.3.1", "known_error": "In our tests on 28 metals, its plasma frequencies missed the measured ones by 13% in the median and were mostly too high, most of all in the magnets Fe and FeSn, at 1.7 and 2.6 times the measured."}, "notes": ["BoltzTraP2 interpolated the bands from 765 irreducible k-points. The sums over the Fermi surface are at 300 K, without spin–orbit coupling. The plasma frequency is Drude's, unscreened. All electrons are taken to have one mean free path λ, which isn't calculated. Correlations that make electrons heavier are left out."], "structure": {"cell": {"a": 2.89, "c": 34.607}, "sites": [["Ag", "6c", 0, 0, 0.2011], ["Ag", "6c", 0, 0, 0.3965], ["Zn", "3a", 0, 0, 0]], "relaxed_in": "r²SCAN", "starting_structure": "a calculated one from the Alexandria database"}, "values": {"plasma_frequency_eV": 8.6, "rms_fermi_velocity_1e5_m_per_s": 14.1, "resistivity_times_mean_free_path_1e-16_ohm_m2": 9.61, "lowest_plasma_frequency_eV": 8.57, "highest_plasma_frequency_eV": 8.61, "resistivity_times_mean_free_path_along_best_axis_1e-16_ohm_m2": 9.39, "resistivity_times_mean_free_path_along_worst_axis_1e-16_ohm_m2": 10.1}, "ground_state": {"method": "r²SCAN", "program": "dft", "energy_above_hull_meV_per_atom": 19, "magnetic_order": "none"}, "notes_on_the_results": {"notes": ["The plasma frequency is 8.61 eV in the ab plane and 8.57 along c, with a root mean square of 8.60. On their own k-mesh, these sums have 0.24 states per eV and atom at the Fermi level.", "The resistivity times λ is 9.39 × 10⁻¹⁶ Ω m² in the ab plane and 10.1 along c, with a harmonic mean of 9.61."]}, "run_times": {"this_property": ["r²SCAN single point with band energies, 4 runs (5 atoms, 675 k-points): from 19 s (bands at 111 k-points) to 35 s (bands at 320 k-points) on 4 vCPUs (Intel Xeon), summing to 1.9 min.", "r²SCAN single point with band energies (5 atoms, 675 k-points, bands at 765 k-points): 10 s on 16 vCPUs (Intel Xeon).", "BoltzTraP2, band interpolation and Boltzmann transport, 3 runs (5 atoms, 5 bands): from 8 s (266 irreducible k-points) to 20 s (765 irreducible k-points) on 4 vCPUs (AMD EPYC), summing to 38 s.", "Together these used 13 vCPU-minutes."]}}